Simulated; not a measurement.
{"formula": "BaAg2F8", "space_group": "I422", "property": "orbital make-up of the electronic states", "method": {"name": "r²SCAN, with Löwdin's projections of the states", "program": "our DFT code", "known_error": "In our tests on 61 crystals, our DFT code and VASP agreed within 0.05 eV on a centre and 1 point on a share nine times in ten, but another choice of orbitals often changes a share by 10 to 60% of itself, and typically moves a centre by 0.1 eV, or by 0.3 for an early metal's d and 0.7 for a metal's p."}, "notes": ["Our DFT code projects the states on free atoms' orbitals, made orthogonal by Löwdin's method, and our own script averages over energy, so counts and shares are approximate.", "A shell's centre is the mean energy of the middle 80% of its filled states, over all its element's atoms, and its marks are the means around their 10% and 90% points. Its count includes its share of the bonds, so a formally empty shell has one too.", "What a shell has below the lowest energy that is counted, as in the 2s bands of N, O and F, is left out, so its count can be short.", "Energies are from the valence-band top, and states are counted down to −12 eV, or −17 for Ba 5p. A shell may have gaps between its marks, so its centre is a mean and needn't be a level. Weight in a distant band can pull a mark far out, and the centre too.", "The shares of the highest filled and the lowest empty state are means over any states that are degenerate with them. Those within 0.3 eV can differ, since a flatter band nearby can outweigh that state.", "The rest of the states lies in shells that aren't named, such as most elements' outer s, or in no orbital, as between the atoms. Most metals' empty p shells aren't projected on, so their neighbours' counts and shares take in part of that weight.", "The empty d shell of Ba is projected on for the shares, and not for the counts.", "The d shell of Ba is wide enough to take in part of the neighbours' states, so its weight in the filled states can be too high.", "These states are calculated without spin–orbit coupling, which would split Ba 5p.", "The remaining notes are on the crystal's structure and ground state.", "In our tests on oxides and fluorides of Cu or Ag that is beyond divalent, the gap in r²SCAN was typically 45 to 65% narrower than HSE06's, which may itself be too wide."], "caution": "The crystal's structure or ground state is in some doubt; see the notes after the results.", "values": {"filled_shells": {"Ag 4d": {"electrons_per_atom": 8.9, "centre_eV": -2.88, "lower_mark_eV": -5.1, "upper_mark_eV": -0.4}, "Ba 5p": {"electrons_per_atom": 5.9, "centre_eV": -8.88, "lower_mark_eV": -8.9, "upper_mark_eV": -7.5}, "F 2p": {"electrons_per_atom": 5.6, "centre_eV": -1.92, "lower_mark_eV": -4.4, "upper_mark_eV": -0.4}}, "shares_within_0.3_eV_of_the_valence_band_top_percent": {"F 2p": 60, "Ag 4d": 37, "the rest": 2}, "shares_within_0.3_eV_of_the_conduction_band_bottom_percent": {"F 2p": 52, "Ag 4d": 44, "Ba 5d": 1, "the rest": 3}, "shares_of_the_highest_filled_state_percent": {"F 2p": 61, "Ag 4d": 37, "the rest": 2}, "shares_of_the_lowest_empty_state_percent": {"F 2p": 50, "Ag 4d": 44, "Ba 5d": 3, "the rest": 4}}, "structure": {"cell": {"a": 5.654, "c": 12.135}, "sites": [["Ag", "4d", 0, 0.5, 0.25], ["Ba", "2a", 0, 0, 0], ["F", "16k", 0.1694, 0.3248, 0.8603]], "relaxed_in": "r²SCAN", "starting_structure": "a calculated one, made by putting other elements into a structure from the Materials Project or the Crystallography Open Database and relaxing it with the learned potential PET-OMat"}, "ground_state": {"method": "r²SCAN", "program": "our DFT code", "energy_above_hull_meV_per_atom": 18, "magnetic_order": "none"}, "notes_on_the_results": {"notes": ["The highest energy at which Ba 5p holds most of the states is −8.82 eV, and the next band begins 3.25 eV above that.", "The remaining notes are on the crystal's structure and ground state.", "The crystal lies 18 meV per atom above another structure of this formula, one built by analogy with a form of BaAu₂F₈, in space group I-4."]}, "run_times": {"this_property": ["Our DFT code, r²SCAN single point with density of states, 2 runs (11 atoms, 5×5×5 k-mesh, 11×11×11 k-mesh for the density of states): 15 to 17 s each on 16 vCPUs (AMD EPYC).", "Of these, the runs added for the analysis of the shells (methods run: r²SCAN) used 4.5 vCPU-minutes.", "Of these, the runs added for the analysis of the band edges (methods run: r²SCAN) used 4.0 vCPU-minutes.", "A calculation may also rest on runs that weren't added for it."]}}